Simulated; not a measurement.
{"formula": "YCu5Ga2", "space_group": "Immm", "property": "orbital make-up of the electronic states", "method": {"name": "r²SCAN, with Löwdin's projections of the states", "program": "our DFT code", "known_error": "In our tests on 61 crystals, our DFT code and VASP agreed within 0.05 eV on a centre and 1 point on a share nine times in ten, but another choice of orbitals often changes a share by 10 to 60% of itself, and typically moves a centre by 0.1 eV, or by 0.3 for an early metal's d and 0.7 for a metal's p."}, "notes": ["Our DFT code projects the states on free atoms' orbitals, made orthogonal by Löwdin's method, and our own script averages over energy, so counts and shares are approximate.", "A shell's centre is the mean energy of the middle 80% of its filled states, over all its element's atoms, and its marks are the means around their 10% and 90% points. Its count includes its share of the bonds, so a formally empty shell has one too.", "Energies are from the Fermi level, and states are counted down to −12 eV, or −17 for Y 4d, Ga 4s and Ga 4p. A shell may have gaps between its marks, so its centre is a mean and needn't be a level. Weight in a distant band can pull a mark far out, and the centre too.", "Densities of states are of both spins, and are converged to about 5%, except beside narrow peaks and in dips. Those at the Fermi level are averaged over about 0.1 eV, so beside a steep edge they take in its tail.", "The rest of the states lies in shells that aren't named, such as most elements' outer s, or in no orbital, as between the atoms. Most metals' empty p shells aren't projected on, so their neighbours' counts and shares take in part of that weight.", "The d shell of Y is wide enough to take in part of the neighbours' states, so its weight in the filled states and at the Fermi level can be too high."], "structure": {"cell": {"a": 3.736, "b": 6.778, "c": 9.559}, "sites": [["Y", "2a", 0, 0, 0], ["Cu", "2d", 0.5, 0, 0.5], ["Cu", "8l", 0, 0.1834, 0.3679], ["Ga", "4j", 0.5, 0, 0.2476]], "relaxed_in": "r²SCAN", "starting_structure": "a calculated one from the Alexandria database"}, "values": {"filled_shells": {"Y 4d": {"electrons_per_atom": 2.1, "centre_eV": -2.4, "lower_mark_eV": -6.3, "upper_mark_eV": -0.4}, "Cu 3d": {"electrons_per_atom": 9.7, "centre_eV": -3.21, "lower_mark_eV": -4.3, "upper_mark_eV": -2.2}, "Ga 4s": {"electrons_per_atom": 1.3, "centre_eV": -6.84, "lower_mark_eV": -9.2, "upper_mark_eV": -1.9}, "Ga 4p": {"electrons_per_atom": 2.7, "centre_eV": -3.07, "lower_mark_eV": -6.3, "upper_mark_eV": -0.5}}, "states_at_the_fermi_level_per_eV_per_atom": 0.38, "mean_states_per_eV_per_atom_in_ranges_from_the_fermi_level": {"−1.5 to 0 eV": 0.47, "−0.3 to 0 eV": 0.37, "0 to 0.3 eV": 0.4, "0 to 1.5 eV": 0.36}, "shares_at_the_fermi_level_percent": {"Ga 4p": 34, "Y 4d": 23, "Cu 3d": 19, "Ga 4s": 4, "the rest": 21}, "states_at_the_fermi_level_per_eV_per_atom_of_its_element": {"Y 4d": 0.7, "Cu 3d": 0.11, "Ga 4s": 0.056, "Ga 4p": 0.52}}, "ground_state": {"method": "r²SCAN", "program": "our DFT code", "energy_above_hull_meV_per_atom": 94, "magnetic_order": "none"}, "notes_on_the_results": {"notes": ["Within 1.5 eV of the Fermi level the density of states, per eV and atom and averaged over about 0.1 eV, is highest (0.61) at −1.30 eV. Within 1.5 eV of the Fermi level it is lowest (0.29) at the upper end of that range."]}, "run_times": {"this_property": ["Our DFT code, r²SCAN single point with density of states (8 atoms, 11×11×11 k-mesh, 20×20×20 k-mesh for the density of states): 55 s on 16 vCPUs (AMD EPYC)."]}}